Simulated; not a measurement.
{"formula": "Ag2AlBSe4", "space_group": "I-4", "property": "point defect", "of": {"defect": "Se on B's site"}, "method": {"name": "r²SCAN supercell at one k-point, searched from several starting structures in PBEsol, corrected for its size, and set against HSE06's band edges", "program": "VASP 6.6.1, with our DFT code for the band edges and the permittivity, and pydefect 0.10.1 for the correction"}, "notes": ["Charges from +3 to −3 were calculated, in a supercell of 48 atoms whose images lie 10.6 Å apart. There, at one mean-value k-point, away from Γ, VASP relaxed 26 defect structures with PBEsol, and then, with r²SCAN, the best at each charge that the defect held. A relaxation stops, often at its first step in the second functional, once it is predicted to gain under 4 meV more in the first or 8 meV in the second, and that gain is counted. One that runs out of steps may have up to 50 meV left. The size correction (after Kumagai and Oba) uses a static permittivity of 8.7 to 9.8 by axis.", "Only the nearest neighbours are listed, so longer bonds may be left out.", "The remaining notes are on the crystal's structure and ground state.", "r²SCAN puts Cu's and Ag's filled d levels too high, so such a compound's gap is typically 0.6 to 1.1 eV too narrow, and can close."], "caution": "Some of these results are doubtful; see the notes after them.", "structure": {"cell": {"a": 5.87, "c": 10.145}, "sites": [["Ag", "2a", 0, 0, 0], ["Ag", "2c", 0, 0.5, 0.25], ["Al", "2b", 0, 0, 0.5], ["B", "2d", 0, 0.5, 0.75], ["Se", "8g", 0.191, 0.2773, 0.635]], "relaxed_in": "r²SCAN", "starting_structure": "a calculated one from the Alexandria database"}, "values": {"stable_charges": null, "transition_levels": null, "formation_energy_with_fermi_level_at_valence_band_top_eV": null, "formation_energy_with_fermi_level_in_mid_gap_eV": null}, "ground_state": {"method": "r²SCAN", "program": "our DFT code", "energy_above_hull_meV_per_atom": 37, "magnetic_order": "none"}, "notes_on_the_results": {"notes": ["The band edges are HSE06's, by our DFT code, 2.4 eV apart. Aligned by the mean electrostatic potential, HSE06's valence-band top lies 0.41 eV below r²SCAN's, and its conduction-band bottom 0.17 eV above r²SCAN's, whose gap is 1.78 eV with the supercell's settings. Unless it is said below, a deep level stays put while those edges move, so its depth changes by that edge's shift.", "The defect's levels aren't settled, since at a charge of −3 the whole cell rearranged. Started from the same rearrangement, the perfect supercell gains nothing that matters in PBEsol, so the rearrangement is the defect's own, and reaches too far for this cell.", "The study goes on without counting those runs of the defect, so none of the numbers below is settled. That leaves no calculated state at a charge of −3, though one there may be stable. It may lie far lower, so any formation energy below may be far too high, and any charge beyond those that were calculated is a guess. As the Fermi level rises through the gap, the defect's charge goes from +1 to 0, then −1, then −2. (+1/0) lies 0.68 eV above the valence-band top and 1.68 eV below the conduction-band bottom. (0/−1) lies 0.97 eV above the valence-band top and 1.40 eV below the conduction-band bottom. (−1/−2) lies 2.02 eV above the valence-band top and 0.34 eV below the conduction-band bottom.", "At a charge of +1, it has 4 Se at 2.47 to 2.59 Å, where B had 4 Se at 2.08 Å. At a charge of 0, with one unpaired electron and 53% of the atoms' spin on two Se, it has 3 Se at 2.47 to 2.64 Å and 1 Ag at 2.87 Å, where B had 4 Se at 2.08 Å (of which 1 Se is now 3.16 Å away), and lies 1.1 Å off the site, and one Ag atom has moved 1.3 Å towards the defect's site. At a charge of −1, it has 3 Se at 2.43 to 2.60 Å, where B had 4 Se at 2.08 Å (of which 1 Se is now 3.21 Å away), and lies 1.0 Å off the site, and one Ag atom has moved 1.2 Å off its site. At a charge of −2, with one unpaired electron and 52% of the atoms' spin on one Se, it has 3 Se at 2.52 to 3.03 Å and 1 Ag at 2.88 Å, where B had 4 Se at 2.08 Å (of which 1 Se is now 3.26 Å away), and lies 1.4 Å off the site, and one Ag atom has moved 1.3 Å off its site.", "Formation energy, not settled: 1.85 eV with the Fermi level in mid-gap (1.38 eV at the valence-band top and 0.33 eV at the conduction-band bottom), under the conditions of growth that favour the defect most, with chemical potentials, counted from the elements at 0 K, of −0.11 eV for Se and −0.37 eV for B, in equilibrium with solid BSe from our own calculations and solid BSe₂ from the Materials Project. These energies put the crystal 37 meV per atom above its competing phases of other formulas, so it is taken as level with them, which narrows the chemical potentials' range or fixes them.", "At a charge of 0 the defect can capture an electron from the conduction-band bottom, which frees 1.40 eV. Its luminescence isn't settled, since its levels aren't, so these numbers are only for information. The atoms then move, by 13.3 amu^½ Å in mass-weighted distance, and give 0.25 eV to phonons, so the emission peaks at 1.15 eV. Of that relaxation, 0.06 eV is the correction for the cell's size, mostly for the ions' polarisation beyond it. The motion and its forces are only those within the cell. By the forces that set off that motion, the phonons' mean energy is 23 meV, and so the Huang–Rhys factor is 11. That makes the band 0.18 eV wide at half its height in the cold, and 0.27 eV at 300 K. The two states' parabolas cross 1.4 eV up, which is the classical barrier to capture without light. Any error in HSE06's gap passes into these energies.", "At a charge of −3 at least one starting structure didn't settle, or rearranged the whole cell, and is left out.", "These further numbers aren't settled. A state at a charge of −3 isn't counted, since the whole cell rearranged. If it is counted, then by r²SCAN's own states, at +1, 0, −1, −2 and −3, (−1/−3) lies 0.63 eV below the conduction-band bottom."], "on_the_method": {"known_error": "This sort of defect wasn't checked systematically, but donors' levels deeper than 0.1 eV were 0.4 eV from measured ones on average, and anion vacancies' 0.6 eV; formation energies were 0.5 eV off for Schottky and Frenkel pairs, nearly all in halides, and a like calculation of neutral oxygen vacancies was 0.8 eV off."}}, "run_times": {"this_property": ["Our DFT code, r²SCAN single point (8 atoms, 4×4×4 k-mesh): 5 s on 4 vCPUs (AMD EPYC 9R45).", "Our DFT code, HSE06 single point with band energies (8 atoms, 4×4×4 k-mesh, bands at 1 k-point): 47 s on 16 vCPUs (AMD EPYC).", "Our DFT code, r²SCAN single point with band energies (8 atoms, 5×5×5 k-mesh, bands at 4 k-points): 10 s on 4 vCPUs (AMD EPYC).", "Our DFT code, r²SCAN DFPT Γ-point phonons, permittivity and Born charges with their ground state (8 atoms, 5×5×5 k-mesh, further k-points of its own for the field's response): 48 s on 16 vCPUs (AMD EPYC).", "pydefect, finite-size charge corrections, 35 runs: 2 to 3 s each on 4 vCPUs (AMD EPYC), summing to 89 s.", "Its runs, timed or not, include those on the perfect crystal, and any on an element, but not those behind its hull of competing phases."]}}